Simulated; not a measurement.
{"formula": "Ag8Zn3In2", "space_group": "P2/m", "property": "relaxed structure and formation energy", "method": {"name": "r²SCAN", "program": "dft", "known_error": "On alloys and other crystals with few anions or none in our tests, it missed measured formation enthalpies by 0.05 eV per atom and volumes by 1.5% on average. Its competing phases and elements may have used any of our builds. Put on one zero, their energies agreed within 0.13 meV per atom in nine of ten, but about one magnetic run in fifty ended in another state."}, "notes": ["A learned potential took the relaxation's first steps, and DFT finished it. No distortion of lower symmetry was looked for, except any that an order of spins or orbitals brings, so the crystal may be unstable against one.", "The hull is built from a list of measured and predicted phases of these elements, in the same method. Most of those were relaxed by a learned potential and then loosely by DFT, which in a few left the potential's cell as it was.", "In our tests the cohesive energies of 22 transition metals missed by 0.4 eV per atom on average, and a compound carries its elements' errors in proportion.", "The states at the Fermi level are averaged over about 0.1 eV.", "A label such as Ag1 counts that element's sites, in the structure's order.", "The formation energy is relative to fcc Ag, hcp Zn and tetragonal In.", "Our list of phases has no other structure of this formula, so none was compared."], "values": {"formation_energy_eV_per_atom": 0.02, "energy_above_hull_meV_per_atom": 74, "cohesive_energy_eV_per_atom": 2.45, "band_gap_eV": 0.0, "states_at_fermi_level_per_eV_per_atom": 0.3, "unenhanced_sommerfeld_coefficient_mJ_per_K2_per_mol_of_atoms": 0.7, "density_g_per_cm3": 9.2, "volume_Å3_per_atom": 17.9, "magnetic_order": "none", "dimensions_of_bonding": 3, "is_polar": false, "nearest_neighbours_Å": {"Ag–Zn": 2.67, "Ag–In": 2.87}, "neighbours": {"Ag1": "3 Zn (1 at 2.67 and 2 at 2.72 Å), 2 In at 2.90 and 2.93 Å and 6 Ag (4 at 2.93 and 2 at 2.95 Å)", "Ag2": "2 Zn at 2.77 Å, 7 Ag (3 at 2.87, 2 at 2.93 and 2 at 3.00 Å) and 1 In at 2.87 Å", "Ag3": "2 Zn at 2.72 and 2.82 Å, 7 Ag (1 at 2.79, 4 at 2.93 and 2 at 3.00 Å) and 2 In at 2.94 Å", "Ag4": "3 Zn (1 at 2.71 and 2 at 2.81 Å), 6 Ag (2 at 2.87, 2 at 2.93 and 2 at 2.95 Å) and 2 In at 2.92 Å", "Zn1": "6 Ag (2 at 2.67 and 4 at 2.81 Å) and 6 Zn (4 at 2.91 and 2 at 2.93 Å) [cuboctahedron]", "Zn2": "7 Ag at 2.71 to 2.82 Å and 4 Zn (2 at 2.91 and 2 at 2.93 Å)", "In": "7 Ag at 2.87 to 2.94 Å and 3 In (2 at 2.93 and 1 at 3.10 Å)"}, "lowest_mixture_of_other_formulas": [{"formula": "Ag3In", "space_group": "Pmmn", "share_of_atoms": 0.545, "formation_energy_eV_per_atom": -0.054, "structure_is_by_analogy": true}, {"formula": "Ag6Zn7", "space_group": "R-3m", "share_of_atoms": 0.429, "formation_energy_eV_per_atom": -0.052, "structure_is_from": "Alexandria"}, {"formula": "AgIn2", "space_group": "Fm-3m", "share_of_atoms": 0.026, "formation_energy_eV_per_atom": -0.066, "structure_is_by_analogy": true}], "energy_above_that_mixture_meV_per_atom": 74}, "structure": {"cell": {"a": 9.477, "b": 2.926, "c": 9.585, "beta": 118.91}, "sites": [["Ag", "2m", 0.2082, 0, 0.3113], ["Ag", "2m", 0.3425, 0, 0.8631], ["Ag", "2n", 0.1653, 0.5, 0.5527], ["Ag", "2n", 0.2834, 0.5, 0.0879], ["Zn", "1a", 0, 0, 0], ["Zn", "2n", 0.0634, 0.5, 0.7739], ["In", "2m", 0.4665, 0, 0.6428]], "relaxed_in": "r²SCAN", "before_relaxation": {"source": "a calculated one from the Alexandria database", "space_group": "P2/m", "cell": {"a": 9.525, "b": 2.942, "c": 9.811, "beta": 118.94}, "sites": [["Ag", "2m", 0.2073, 0, 0.3071], ["Ag", "2m", 0.3471, 0, 0.8601], ["Ag", "2n", 0.1658, 0.5, 0.5494], ["Ag", "2n", 0.2883, 0.5, 0.0853], ["Zn", "1a", 0, 0, 0], ["Zn", "2n", 0.0669, 0.5, 0.7722], ["In", "2m", 0.4657, 0, 0.6398]]}}, "notes_on_the_results": {"notes": ["The AgIn₂ in the mixture lies 19 meV per atom below a measured form, which is in space group I4/mcm (COD 1509415).", "No lower state came from starting with parallel spins."]}, "run_times": {"relaxation_and_ground_state": ["The learned potential PET-MAD, first guess at the structure, which DFT may not use (13 atoms): 11 s on 4 vCPUs (AMD EPYC).", "r²SCAN single point, 2 runs (13 atoms): 24 s (144 k-points, light settings) and 34 s (48 k-points, spin-polarised) on 4 vCPUs (Intel Xeon).", "r²SCAN single point, 3 runs (13 atoms): from 6 s to 15 s (both of those: 144 k-points, spin-polarised, light settings) on 16 vCPUs, summing to 30 s.", "r²SCAN relaxation, 2 runs (13 atoms): 19 s (360 k-points, 5 steps) and 34 s (176 k-points, 6 steps) on 16 vCPUs.", "r²SCAN single point with band energies (13 atoms, 210 k-points, bands at 294 k-points): 17 s on 16 vCPUs (AMD EPYC).", "Together these used 31 vCPU-minutes."]}}